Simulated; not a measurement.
{"formula": "Cu3VTe2Se2", "space_group": "Cmm2", "property": "phonon spectrum", "method": {"name": "harmonic phonons by finite displacements in r²SCAN", "program": "The DFT code for the forces and phonopy 4.13 for the interpolation, with our own scripts for the force constants and sums", "known_error": "In our tests of r²SCAN on insulators without moments, the highest optical frequency at Γ, without any longitudinal shift, was typically 1.3% from the measured one (91 crystals) and the entropy at 298 K 1.2% (62), with nine in ten within about 6 and 4%, but one soft polar mode was 30% too low."}, "notes": ["The force constants are from frozen waves at 6 distinct wavevectors, on a superlattice that is at least 11 Å across.", "The LO–TO splitting is from Born charges and ε∞ found by perturbation theory with r²SCAN.", "The optical frequencies at Γ are without the shift of the longitudinal modes.", "The sums over the modes are given whether or not the crystal survives to each temperature, and leave out anharmonicity and thermal expansion.", "An instability between the calculated wavevectors could be missed, as could a weak one to a uniform strain.", "The Debye temperature is that of a Debye spectrum with the same mean frequency, and can lie far from the usual one, which rests on the sound waves.", "The dispersion's lines are in the reciprocal axes of the conventional cell, and run from Γ up to the wave that doubles the primitive cell. A point with * is interpolated, which is least sure for the lowest branches, and can make a real mode imaginary. At ζ = 0 the longitudinal modes have their shift for that direction.", "Wavevectors q are in the reciprocal axes of the conventional cell.", "The values leave out spin–orbit coupling.", "The remaining notes are on the crystal's structure and ground state.", "r²SCAN puts Cu's and Ag's filled d levels too high, so such a compound's gap is typically 0.6 to 1.1 eV too narrow, and can close."], "values": {"has_imaginary_modes": false, "highest_frequency_cm-1": 349, "optical_frequencies_at_gamma_cm-1": [67, 70, 73, 111, 117, 123, 159, 159, 160, 160, 163, 178, 183, 193, 198, 198, 203, 206, 304, 327, 340], "highest_longitudinal_frequency_at_gamma_cm-1": 342, "frequencies_at_zone_boundary_cm-1": {"q = (0, 0, 1/2)": [36, 37, 61, 70, 72, 77, 110, 110, 122, 149, 155, 157, 157, 174, 178, 184, 189, 194, 198, 206, 211, 307, 326, 341], "q = (1/2, 1/2, 0)": [36, 41, 66, 66, 71, 78, 113, 114, 118, 143, 156, 157, 158, 174, 174, 184, 193, 194, 201, 203, 209, 305, 329, 340], "q = (1, 0, 0)": [39, 59, 62, 70, 75, 82, 91, 118, 126, 143, 147, 159, 170, 170, 177, 183, 193, 198, 199, 204, 209, 306, 334, 342], "q = (1/2, 1/2, 1/2)": [40, 62, 64, 67, 77, 80, 90, 120, 122, 144, 148, 158, 169, 172, 173, 185, 191, 195, 203, 203, 211, 309, 328, 344], "q = (1, 0, 1/2)": [41, 43, 45, 75, 81, 88, 88, 88, 148, 148, 152, 159, 169, 172, 177, 182, 195, 198, 199, 205, 211, 313, 336, 349]}, "dispersion_cm-1": {"(ζ, 0, 0)": {"ζ = 0": [0, 0, 0, 67, 70, 73, 113, 117, 123, 159, 159, 160, 160, 163, 178, 183, 193, 198, 198, 203, 206, 306, 327, 340], "ζ = 1/4*": [18, 20, 36, 69, 69, 72, 114, 116, 121, 150, 155, 160, 164, 164, 178, 183, 193, 195, 199, 202, 208, 305, 327, 340], "ζ = 1/2*": [36, 37, 60, 67, 72, 73, 113, 115, 121, 143, 151, 158, 167, 167, 178, 184, 192, 194, 201, 202, 209, 305, 329, 340], "ζ = 3/4*": [43, 52, 63, 68, 74, 76, 102, 116, 124, 142, 148, 158, 169, 169, 177, 183, 192, 196, 200, 204, 209, 306, 333, 341], "ζ = 1": [39, 59, 62, 70, 75, 82, 91, 118, 126, 143, 147, 159, 170, 170, 177, 183, 193, 198, 199, 204, 209, 306, 334, 342]}, "(0, ζ, 0)": {"ζ = 0": [0, 0, 0, 67, 70, 73, 111, 117, 126, 159, 159, 160, 160, 163, 178, 183, 193, 198, 198, 203, 206, 304, 327, 342], "ζ = 1/4*": [20, 20, 32, 66, 68, 74, 110, 117, 127, 152, 155, 160, 165, 166, 178, 183, 193, 196, 201, 203, 206, 305, 328, 342], "ζ = 1/2*": [37, 38, 58, 62, 68, 77, 105, 118, 127, 147, 149, 159, 167, 171, 176, 183, 193, 196, 201, 205, 206, 305, 330, 342], "ζ = 3/4*": [43, 53, 58, 71, 72, 78, 97, 118, 126, 144, 146, 158, 168, 173, 175, 183, 193, 197, 200, 205, 208, 306, 333, 342], "ζ = 1": [39, 59, 62, 70, 75, 82, 91, 118, 126, 143, 147, 159, 170, 170, 177, 183, 193, 198, 199, 204, 209, 306, 334, 342]}, "(0, 0, ζ)": {"ζ = 0": [0, 0, 0, 67, 70, 73, 111, 119, 123, 159, 159, 160, 160, 163, 178, 183, 193, 198, 198, 203, 206, 304, 329, 340], "ζ = 1/8*": [13, 13, 24, 66, 71, 73, 111, 119, 123, 156, 158, 159, 159, 167, 178, 183, 193, 196, 198, 205, 206, 305, 329, 340], "ζ = 1/4*": [25, 25, 46, 64, 73, 73, 111, 117, 123, 152, 157, 158, 158, 171, 178, 183, 192, 193, 198, 206, 208, 306, 328, 341], "ζ = 3/8*": [33, 33, 62, 63, 72, 76, 110, 113, 122, 149, 155, 157, 157, 173, 178, 184, 190, 194, 198, 206, 210, 306, 326, 341], "ζ = 1/2": [36, 37, 61, 70, 72, 77, 110, 110, 122, 149, 155, 157, 157, 174, 178, 184, 189, 194, 198, 206, 211, 307, 326, 341]}}, "density_of_states": {"bin_width_cm-1": 20, "percent_of_modes": [0, 2, 9, 13, 3, 7, 4, 13, 12, 14, 11, 0, 0, 0, 0, 4, 4, 4]}, "mean_frequency_cm-1": 160, "mean_frequency_by_element_cm-1": {"Cu": 143, "V": 278, "Te": 122, "Se": 163}, "debye_temperature_of_the_mean_frequency_K": 306, "widest_gap_cm-1": 93, "branch_groups": [{"branches": 21, "range_cm-1": [0, 211], "kinetic_energy_percent": {"Cu": 43, "Te": 28, "Se": 26}}, {"branches": 1, "range_cm-1": [304, 313], "kinetic_energy_percent": {"V": 82, "Te": 14}}, {"branches": 2, "range_cm-1": [326, 349], "kinetic_energy_percent": {"V": 74, "Se": 22}}], "zero_point_energy_meV_per_atom": 29.7, "vibrational_free_energy_meV_per_atom": {"50 K": 29, "100 K": 24, "200 K": 3, "298 K": -30, "600 K": -172, "1000 K": -420}, "vibrational_entropy_J_per_K_mol_atoms": {"50 K": 4.9, "100 K": 13.5, "200 K": 27.0, "298 K": 36.1, "600 K": 53.0, "1000 K": 65.6}, "isochoric_heat_capacity_J_per_K_mol_atoms": {"50 K": 8.3, "100 K": 16.4, "200 K": 22.0, "298 K": 23.5, "600 K": 24.6, "1000 K": 24.8}, "isochoric_specific_heat_at_298_K_J_per_g_K": 0.287, "mean_on_site_force_constant_N_per_m": {"Cu": 88, "V": 257, "Te": 141, "Se": 150}, "rms_displacement_along_one_axis_at_298_K_Å": {"Cu": 0.118, "V": 0.087, "Te": 0.103, "Se": 0.102}, "rms_displacement_along_one_axis_at_0_K_Å": {"Cu": 0.049, "V": 0.04, "Te": 0.039, "Se": 0.042}, "rms_displacement_by_axis_at_298_K_Å": {"Cu": {"a": 0.116, "b": 0.119, "c": 0.118}, "V": {"a": 0.085, "b": 0.088, "c": 0.088}, "Te": {"a": 0.096, "b": 0.108, "c": 0.105}, "Se": {"a": 0.105, "b": 0.099, "c": 0.103}}}, "structure": {"cell": {"a": 8.005, "b": 8.27, "c": 5.734}, "sites": [["Cu", "2a", 0, 0, 0], ["Cu", "4c", 0.25, 0.25, 0.4843], ["V", "2a", 0, 0, 0.4897], ["Te", "4d", 0.2613, 0, 0.7469], ["Se", "4e", 0, 0.2317, 0.2541]], "relaxed_in": "r²SCAN", "starting_structure": "a calculated one from the Materials Project"}, "ground_state": {"method": "r²SCAN", "program": "dft", "energy_above_hull_meV_per_atom": 2, "magnetic_order": "none"}, "notes_on_the_results": {"notes": ["The zone's boundary is listed only where a wave doubles the cell. The softest mode there has 51% of its kinetic energy on Te, 29% on Cu and 14% on Se, and moves the atoms mostly along b."]}, "run_times": {"this_property": ["r²SCAN single point (8 atoms, 288 k-points): 45 s on 4 vCPUs (Intel Xeon).", "r²SCAN single point, 63 runs: from 11 s (8 atoms, 288 k-points) to 88 s (16 atoms, 144 k-points) on 16 vCPUs, summing to 37 min.", "r²SCAN DFPT permittivity and Born charges with their ground state (8 atoms, 128 k-points, further k-points of its own for the field's response): 39 s on 16 vCPUs (Intel Xeon).", "phonopy, phonon spectrum and thermal properties from given force constants (8 atoms): 2 s on 4 vCPUs (AMD EPYC).", "phonopy, phonon density of states from given force constants (8 atoms): 1 s on 4 vCPUs (AMD EPYC).", "phonopy, phonon dispersion from given force constants (8 atoms): 2 s on 4 vCPUs (AMD EPYC).", "Together these used 10 vCPU-hours."]}}